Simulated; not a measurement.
{"series": "A molecule breaks one of a surface atom's bonds (the proton's relay: none; the surface: Ge(111), with one H on each top Ge atom; the site: 1; the bond: to *Ge (a back bond); the atom's end groups: HCl₂; the atom's bonds to the solid: 1; the added atom: Ge)", "what_changes": "the etchant", "about": "These values are gathered from the members' own records, and the series may have further members that aren't given here. A pair of members is compared in the methods that have both. The methods disagree on it if two put it in opposite orders, each by more than any stated margin, and it's otherwise too close to tell if one is within that margin. Signs are counted likewise. A percentage is null where the mean size is within the margin. Agreement between methods doesn't show that they're right.", "quantities": [{"quantity": "the barrier from the lowest earlier minimum on the surface to the saddle, in eV", "methods_and_checks": ["Plane-wave PAW DFT on slabs in VASP 6.6.1, with no zero-point terms. A learned potential proposed the structures, r²SCAN+rVV10 converged them, and any other method is a single point on those. Where 17 saddles from the same search were set against experiments, mostly for small molecules on silicon and metals, r²SCAN+rVV10's energy from the gas was off by 0.38 eV on average (70% of their mean size), and too low in 16. Against seven measured activation energies of eliminations from silanes, halodisilanes and germanes in the gas, r²SCAN+rVV10 with zero-point terms was off by 0.18 eV on average (8%), and missed our mark on the changes between like reactions (0.28 eV off, or about 100% of their mean size). On those molecules ωB97M-V (7%) and CCSD(T) (5%) met our marks. The highest step of one atom's removal didn't predict the measured activation energies of eight whole etches of Si and SiO₂, and missed our mark. Three of those, all by halogens or their atoms, had a stage for which no path to a stable product was found, and the other five were off by 0.8 eV on average (about 80%). These checks, and any counts of repeated searches, are from calculations in our DFT code, another code. The quickest 26 of 28 steps that were searched afresh in both codes had the same sort of outcome, though in one a search found only a part of the path. Their r²SCAN+rVV10 barriers and other energies differed by a mean 0.018 eV (under 2%), and by at most 0.05 eV but for two reaction energies (0.13 and 0.28 eV), whose searches probably found different products. The other 2 weren't compared. RPBE has no dispersion term, so can put a state that dispersion binds, as it does a large adsorbed molecule, far too high. The methods' agreement is therefore also counted without it. A value “on a cluster” is a hybrid's on the slab, corrected to the named method on a cluster that is cut from it, and so isn't independent of that hybrid's."], "members": [{"member": "HCl", "note": "Its own record lists a doubt.", "r²SCAN+rVV10": 1.88, "HSE06-D3(BJ)": 2.02, "rev-vdW-DF2": 1.81, "RPBE": 1.97, "ωB97M-V on a cluster": 2.2}, {"member": "HF", "r²SCAN+rVV10": 2.01, "HSE06-D3(BJ)": 2.22, "rev-vdW-DF2": 1.95, "RPBE": 1.98, "ωB97M-V on a cluster": 2.29}, {"member": "H₂O", "r²SCAN+rVV10": 1.87, "HSE06-D3(BJ)": 1.99, "rev-vdW-DF2": 1.75, "RPBE": 1.71, "ωB97M-V on a cluster": 2.06}], "agreement": {"margin": 0.03, "all methods but RPBE and ωB97M-V on a cluster": {"on_each_member's_sign": {"agree": 3, "disagree": 0}, "on_each_pair's_order": {"agree": 2, "disagree": 0, "too_close_to_tell": 1}}, "all methods": {"on_each_member's_sign": {"agree": 3, "disagree": 0}, "on_each_pair's_order": {"agree": 1, "disagree": 0, "too_close_to_tell": 2}}, "HSE06-D3(BJ) against r²SCAN+rVV10": {"on_each_member's_sign": {"agree": 3, "disagree": 0}, "on_each_pair's_order": {"agree": 2, "disagree": 0, "too_close_to_tell": 1}, "mean_difference": 0.157, "mean_absolute_difference_as_percent_of_the_mean_size": 8.2, "mean_absolute_difference_in_changes_between_members_as_percent_of_their_mean_size": 64.3}, "rev-vdW-DF2 against r²SCAN+rVV10": {"on_each_member's_sign": {"agree": 3, "disagree": 0}, "on_each_pair's_order": {"agree": 2, "disagree": 0, "too_close_to_tell": 1}, "mean_difference": -0.0833, "mean_absolute_difference_as_percent_of_the_mean_size": 4.3, "mean_absolute_difference_in_changes_between_members_as_percent_of_their_mean_size": 42.9}, "RPBE against r²SCAN+rVV10": {"on_each_member's_sign": {"agree": 3, "disagree": 0}, "on_each_pair's_order": {"agree": 1, "disagree": 0, "too_close_to_tell": 2}, "mean_difference": -0.0333, "mean_absolute_difference_as_percent_of_the_mean_size": 4.9, "mean_absolute_difference_in_changes_between_members_as_percent_of_their_mean_size": 178.6}, "ωB97M-V on a cluster against r²SCAN+rVV10": {"on_each_member's_sign": {"agree": 3, "disagree": 0}, "on_each_pair's_order": {"agree": 2, "disagree": 0, "too_close_to_tell": 1}, "mean_difference": 0.263, "mean_absolute_difference_as_percent_of_the_mean_size": 13.7, "mean_absolute_difference_in_changes_between_members_as_percent_of_their_mean_size": 92.9}}}, {"quantity": "the largest rise on the whole way from the reactants to the products, any desorption included, in eV", "methods_and_checks": ["Plane-wave PAW DFT on slabs in VASP 6.6.1, with no zero-point terms. A learned potential proposed the structures, r²SCAN+rVV10 converged them, and any other method is a single point on those. Where 17 saddles from the same search were set against experiments, mostly for small molecules on silicon and metals, r²SCAN+rVV10's energy from the gas was off by 0.38 eV on average (70% of their mean size), and too low in 16. Against seven measured activation energies of eliminations from silanes, halodisilanes and germanes in the gas, r²SCAN+rVV10 with zero-point terms was off by 0.18 eV on average (8%), and missed our mark on the changes between like reactions (0.28 eV off, or about 100% of their mean size). On those molecules ωB97M-V (7%) and CCSD(T) (5%) met our marks. The highest step of one atom's removal didn't predict the measured activation energies of eight whole etches of Si and SiO₂, and missed our mark. Three of those, all by halogens or their atoms, had a stage for which no path to a stable product was found, and the other five were off by 0.8 eV on average (about 80%). These checks, and any counts of repeated searches, are from calculations in our DFT code, another code. The quickest 26 of 28 steps that were searched afresh in both codes had the same sort of outcome, though in one a search found only a part of the path. Their r²SCAN+rVV10 barriers and other energies differed by a mean 0.018 eV (under 2%), and by at most 0.05 eV but for two reaction energies (0.13 and 0.28 eV), whose searches probably found different products. The other 2 weren't compared. RPBE has no dispersion term, so can put a state that dispersion binds, as it does a large adsorbed molecule, far too high. The methods' agreement is therefore also counted without it. A value “on a cluster” is a hybrid's on the slab, corrected to the named method on a cluster that is cut from it, and so isn't independent of that hybrid's."], "members": [{"member": "HCl", "note": "Its own record lists a doubt.", "r²SCAN+rVV10": 1.88, "HSE06-D3(BJ)": 2.02, "rev-vdW-DF2": 1.81, "RPBE": 1.97, "ωB97M-V on a cluster": 2.2}, {"member": "HF", "r²SCAN+rVV10": 2.01, "HSE06-D3(BJ)": 2.22, "rev-vdW-DF2": 1.95, "RPBE": 1.98, "ωB97M-V on a cluster": 2.29}, {"member": "H₂O", "r²SCAN+rVV10": 1.87, "HSE06-D3(BJ)": 1.99, "rev-vdW-DF2": 1.75, "RPBE": 1.71, "ωB97M-V on a cluster": 2.06}], "agreement": {"margin": 0.03, "all methods but RPBE and ωB97M-V on a cluster": {"on_each_member's_sign": {"agree": 3, "disagree": 0}, "on_each_pair's_order": {"agree": 2, "disagree": 0, "too_close_to_tell": 1}}, "all methods": {"on_each_member's_sign": {"agree": 3, "disagree": 0}, "on_each_pair's_order": {"agree": 1, "disagree": 0, "too_close_to_tell": 2}}, "HSE06-D3(BJ) against r²SCAN+rVV10": {"on_each_member's_sign": {"agree": 3, "disagree": 0}, "on_each_pair's_order": {"agree": 2, "disagree": 0, "too_close_to_tell": 1}, "mean_difference": 0.157, "mean_absolute_difference_as_percent_of_the_mean_size": 8.2, "mean_absolute_difference_in_changes_between_members_as_percent_of_their_mean_size": 64.3}, "rev-vdW-DF2 against r²SCAN+rVV10": {"on_each_member's_sign": {"agree": 3, "disagree": 0}, "on_each_pair's_order": {"agree": 2, "disagree": 0, "too_close_to_tell": 1}, "mean_difference": -0.0833, "mean_absolute_difference_as_percent_of_the_mean_size": 4.3, "mean_absolute_difference_in_changes_between_members_as_percent_of_their_mean_size": 42.9}, "RPBE against r²SCAN+rVV10": {"on_each_member's_sign": {"agree": 3, "disagree": 0}, "on_each_pair's_order": {"agree": 1, "disagree": 0, "too_close_to_tell": 2}, "mean_difference": -0.0333, "mean_absolute_difference_as_percent_of_the_mean_size": 4.9, "mean_absolute_difference_in_changes_between_members_as_percent_of_their_mean_size": 178.6}, "ωB97M-V on a cluster against r²SCAN+rVV10": {"on_each_member's_sign": {"agree": 3, "disagree": 0}, "on_each_pair's_order": {"agree": 2, "disagree": 0, "too_close_to_tell": 1}, "mean_difference": 0.263, "mean_absolute_difference_as_percent_of_the_mean_size": 13.7, "mean_absolute_difference_in_changes_between_members_as_percent_of_their_mean_size": 92.9}}}, {"quantity": "the saddle's energy from the gas, in eV", "methods_and_checks": ["Plane-wave PAW DFT on slabs in VASP 6.6.1, with no zero-point terms. A learned potential proposed the structures, r²SCAN+rVV10 converged them, and any other method is a single point on those. Where 17 saddles from the same search were set against experiments, mostly for small molecules on silicon and metals, r²SCAN+rVV10's energy from the gas was off by 0.38 eV on average (70% of their mean size), and too low in 16. Against seven measured activation energies of eliminations from silanes, halodisilanes and germanes in the gas, r²SCAN+rVV10 with zero-point terms was off by 0.18 eV on average (8%), and missed our mark on the changes between like reactions (0.28 eV off, or about 100% of their mean size). On those molecules ωB97M-V (7%) and CCSD(T) (5%) met our marks. The highest step of one atom's removal didn't predict the measured activation energies of eight whole etches of Si and SiO₂, and missed our mark. Three of those, all by halogens or their atoms, had a stage for which no path to a stable product was found, and the other five were off by 0.8 eV on average (about 80%). These checks, and any counts of repeated searches, are from calculations in our DFT code, another code. The quickest 26 of 28 steps that were searched afresh in both codes had the same sort of outcome, though in one a search found only a part of the path. Their r²SCAN+rVV10 barriers and other energies differed by a mean 0.018 eV (under 2%), and by at most 0.05 eV but for two reaction energies (0.13 and 0.28 eV), whose searches probably found different products. The other 2 weren't compared. RPBE has no dispersion term, so can put a state that dispersion binds, as it does a large adsorbed molecule, far too high. The methods' agreement is therefore also counted without it. A value “on a cluster” is a hybrid's on the slab, corrected to the named method on a cluster that is cut from it, and so isn't independent of that hybrid's."], "members": [{"member": "HCl", "note": "Its own record lists a doubt.", "r²SCAN+rVV10": 1.64, "HSE06-D3(BJ)": 1.75, "rev-vdW-DF2": 1.57, "RPBE": 2.0, "ωB97M-V on a cluster": 1.95}, {"member": "HF", "r²SCAN+rVV10": 1.72, "HSE06-D3(BJ)": 1.98, "rev-vdW-DF2": 1.69, "RPBE": 1.93, "ωB97M-V on a cluster": 2.06}, {"member": "H₂O", "r²SCAN+rVV10": 1.59, "HSE06-D3(BJ)": 1.75, "rev-vdW-DF2": 1.51, "RPBE": 1.73, "ωB97M-V on a cluster": 1.83}], "agreement": {"margin": 0.03, "all methods but RPBE and ωB97M-V on a cluster": {"on_each_member's_sign": {"agree": 3, "disagree": 0}, "on_each_pair's_order": {"agree": 2, "disagree": 0, "too_close_to_tell": 1}}, "all methods": {"on_each_member's_sign": {"agree": 3, "disagree": 0}, "on_each_pair's_order": {"agree": 1, "disagree": 1, "too_close_to_tell": 1}}, "HSE06-D3(BJ) against r²SCAN+rVV10": {"on_each_member's_sign": {"agree": 3, "disagree": 0}, "on_each_pair's_order": {"agree": 2, "disagree": 0, "too_close_to_tell": 1}, "mean_difference": 0.177, "mean_absolute_difference_as_percent_of_the_mean_size": 10.7, "mean_absolute_difference_in_changes_between_members_as_percent_of_their_mean_size": 115.4}, "rev-vdW-DF2 against r²SCAN+rVV10": {"on_each_member's_sign": {"agree": 3, "disagree": 0}, "on_each_pair's_order": {"agree": 3, "disagree": 0}, "mean_difference": -0.06, "mean_absolute_difference_as_percent_of_the_mean_size": 3.6, "mean_absolute_difference_in_changes_between_members_as_percent_of_their_mean_size": 38.5}, "RPBE against r²SCAN+rVV10": {"on_each_member's_sign": {"agree": 3, "disagree": 0}, "on_each_pair's_order": {"agree": 2, "disagree": 1}, "mean_difference": 0.237, "mean_absolute_difference_as_percent_of_the_mean_size": 14.3, "mean_absolute_difference_in_changes_between_members_as_percent_of_their_mean_size": 169.2}, "ωB97M-V on a cluster against r²SCAN+rVV10": {"on_each_member's_sign": {"agree": 3, "disagree": 0}, "on_each_pair's_order": {"agree": 3, "disagree": 0}, "mean_difference": 0.297, "mean_absolute_difference_as_percent_of_the_mean_size": 18.0, "mean_absolute_difference_in_changes_between_members_as_percent_of_their_mean_size": 76.9}}}, {"quantity": "the adsorption energy, in eV", "methods_and_checks": ["Plane-wave PAW DFT on slabs in VASP 6.6.1, with no zero-point terms. A learned potential proposed the structures, r²SCAN+rVV10 converged them, and any other method is a single point on those. Where 17 saddles from the same search were set against experiments, mostly for small molecules on silicon and metals, r²SCAN+rVV10's energy from the gas was off by 0.38 eV on average (70% of their mean size), and too low in 16. Against seven measured activation energies of eliminations from silanes, halodisilanes and germanes in the gas, r²SCAN+rVV10 with zero-point terms was off by 0.18 eV on average (8%), and missed our mark on the changes between like reactions (0.28 eV off, or about 100% of their mean size). On those molecules ωB97M-V (7%) and CCSD(T) (5%) met our marks. The highest step of one atom's removal didn't predict the measured activation energies of eight whole etches of Si and SiO₂, and missed our mark. Three of those, all by halogens or their atoms, had a stage for which no path to a stable product was found, and the other five were off by 0.8 eV on average (about 80%). These checks, and any counts of repeated searches, are from calculations in our DFT code, another code. The quickest 26 of 28 steps that were searched afresh in both codes had the same sort of outcome, though in one a search found only a part of the path. Their r²SCAN+rVV10 barriers and other energies differed by a mean 0.018 eV (under 2%), and by at most 0.05 eV but for two reaction energies (0.13 and 0.28 eV), whose searches probably found different products. The other 2 weren't compared. RPBE has no dispersion term, so can put a state that dispersion binds, as it does a large adsorbed molecule, far too high. The methods' agreement is therefore also counted without it. A value “on a cluster” is a hybrid's on the slab, corrected to the named method on a cluster that is cut from it, and so isn't independent of that hybrid's."], "members": [{"member": "HCl", "note": "Its own record lists a doubt.", "r²SCAN+rVV10": -0.24, "HSE06-D3(BJ)": -0.27, "rev-vdW-DF2": -0.24, "RPBE": 0.03, "ωB97M-V on a cluster": -0.25}, {"member": "HF", "r²SCAN+rVV10": -0.29, "HSE06-D3(BJ)": -0.24, "rev-vdW-DF2": -0.26, "RPBE": -0.05, "ωB97M-V on a cluster": -0.24}, {"member": "H₂O", "r²SCAN+rVV10": -0.27, "HSE06-D3(BJ)": -0.24, "rev-vdW-DF2": -0.24, "RPBE": 0.02, "ωB97M-V on a cluster": -0.23}], "agreement": {"margin": 0.03, "all methods but RPBE and ωB97M-V on a cluster": {"on_each_member's_sign": {"agree": 3, "disagree": 0}, "on_each_pair's_order": {"agree": 0, "disagree": 0, "too_close_to_tell": 3}}, "all methods": {"on_each_member's_sign": {"agree": 1, "disagree": 0, "too_close_to_tell": 2}, "on_each_pair's_order": {"agree": 0, "disagree": 0, "too_close_to_tell": 3}}, "HSE06-D3(BJ) against r²SCAN+rVV10": {"on_each_member's_sign": {"agree": 3, "disagree": 0}, "on_each_pair's_order": {"agree": 0, "disagree": 0, "too_close_to_tell": 3}, "mean_difference": 0.0167, "mean_absolute_difference_as_percent_of_the_mean_size": 13.8, "mean_absolute_difference_in_changes_between_members_as_percent_of_their_mean_size": 160.0}, "rev-vdW-DF2 against r²SCAN+rVV10": {"on_each_member's_sign": {"agree": 3, "disagree": 0}, "on_each_pair's_order": {"agree": 0, "disagree": 0, "too_close_to_tell": 3}, "mean_difference": 0.02, "mean_absolute_difference_as_percent_of_the_mean_size": 7.5, "mean_absolute_difference_in_changes_between_members_as_percent_of_their_mean_size": 60.0}, "RPBE against r²SCAN+rVV10": {"on_each_member's_sign": {"agree": 1, "disagree": 0, "too_close_to_tell": 2}, "on_each_pair's_order": {"agree": 1, "disagree": 0, "too_close_to_tell": 2}, "mean_difference": 0.267, "mean_absolute_difference_as_percent_of_the_mean_size": 100.0, "mean_absolute_difference_in_changes_between_members_as_percent_of_their_mean_size": 100.0}, "ωB97M-V on a cluster against r²SCAN+rVV10": {"on_each_member's_sign": {"agree": 3, "disagree": 0}, "on_each_pair's_order": {"agree": 0, "disagree": 0, "too_close_to_tell": 3}, "mean_difference": 0.0267, "mean_absolute_difference_as_percent_of_the_mean_size": 12.5, "mean_absolute_difference_in_changes_between_members_as_percent_of_their_mean_size": 120.0}}}, {"quantity": "the reaction energy, in eV", "methods_and_checks": ["Plane-wave PAW DFT on slabs in VASP 6.6.1, with no zero-point terms. A learned potential proposed the structures, r²SCAN+rVV10 converged them, and any other method is a single point on those. Where 17 saddles from the same search were set against experiments, mostly for small molecules on silicon and metals, r²SCAN+rVV10's energy from the gas was off by 0.38 eV on average (70% of their mean size), and too low in 16. Against seven measured activation energies of eliminations from silanes, halodisilanes and germanes in the gas, r²SCAN+rVV10 with zero-point terms was off by 0.18 eV on average (8%), and missed our mark on the changes between like reactions (0.28 eV off, or about 100% of their mean size). On those molecules ωB97M-V (7%) and CCSD(T) (5%) met our marks. The highest step of one atom's removal didn't predict the measured activation energies of eight whole etches of Si and SiO₂, and missed our mark. Three of those, all by halogens or their atoms, had a stage for which no path to a stable product was found, and the other five were off by 0.8 eV on average (about 80%). These checks, and any counts of repeated searches, are from calculations in our DFT code, another code. The quickest 26 of 28 steps that were searched afresh in both codes had the same sort of outcome, though in one a search found only a part of the path. Their r²SCAN+rVV10 barriers and other energies differed by a mean 0.018 eV (under 2%), and by at most 0.05 eV but for two reaction energies (0.13 and 0.28 eV), whose searches probably found different products. The other 2 weren't compared. RPBE has no dispersion term, so can put a state that dispersion binds, as it does a large adsorbed molecule, far too high. The methods' agreement is therefore also counted without it. A value “on a cluster” is a hybrid's on the slab, corrected to the named method on a cluster that is cut from it, and so isn't independent of that hybrid's."], "members": [{"member": "HCl", "note": "Its own record lists a doubt.", "r²SCAN+rVV10": 0.12, "HSE06-D3(BJ)": 0.36, "rev-vdW-DF2": 0.21, "RPBE": -0.26, "ωB97M-V on a cluster": 0.25}, {"member": "HF", "r²SCAN+rVV10": 0.21, "HSE06-D3(BJ)": 0.52, "rev-vdW-DF2": 0.31, "RPBE": -0.19, "ωB97M-V on a cluster": 0.33}, {"member": "H₂O", "r²SCAN+rVV10": 0.45, "HSE06-D3(BJ)": 0.73, "rev-vdW-DF2": 0.53, "RPBE": 0.07, "ωB97M-V on a cluster": 0.57}], "agreement": {"margin": 0.03, "all methods but RPBE and ωB97M-V on a cluster": {"on_each_member's_sign": {"agree": 3, "disagree": 0}, "on_each_pair's_order": {"agree": 3, "disagree": 0}}, "all methods": {"on_each_member's_sign": {"agree": 1, "disagree": 2}, "on_each_pair's_order": {"agree": 3, "disagree": 0}}, "HSE06-D3(BJ) against r²SCAN+rVV10": {"on_each_member's_sign": {"agree": 3, "disagree": 0}, "on_each_pair's_order": {"agree": 3, "disagree": 0}, "mean_difference": 0.277, "mean_absolute_difference_as_percent_of_the_mean_size": 106.4, "mean_absolute_difference_in_changes_between_members_as_percent_of_their_mean_size": 21.2}, "rev-vdW-DF2 against r²SCAN+rVV10": {"on_each_member's_sign": {"agree": 3, "disagree": 0}, "on_each_pair's_order": {"agree": 3, "disagree": 0}, "mean_difference": 0.09, "mean_absolute_difference_as_percent_of_the_mean_size": 34.6, "mean_absolute_difference_in_changes_between_members_as_percent_of_their_mean_size": 6.1}, "RPBE against r²SCAN+rVV10": {"on_each_member's_sign": {"agree": 1, "disagree": 2}, "on_each_pair's_order": {"agree": 3, "disagree": 0}, "mean_difference": -0.387, "mean_absolute_difference_as_percent_of_the_mean_size": 148.7, "mean_absolute_difference_in_changes_between_members_as_percent_of_their_mean_size": 6.1}, "ωB97M-V on a cluster against r²SCAN+rVV10": {"on_each_member's_sign": {"agree": 3, "disagree": 0}, "on_each_pair's_order": {"agree": 3, "disagree": 0}, "mean_difference": 0.123, "mean_absolute_difference_as_percent_of_the_mean_size": 47.4, "mean_absolute_difference_in_changes_between_members_as_percent_of_their_mean_size": 3.0}}}]}